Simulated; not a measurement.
{"formula": "Ni3TiS4", "space_group": "P-43m", "property": "magnetocrystalline anisotropy and orbital moments", "method": {"name": "r²SCAN with spin–orbit coupling, in the projected form, by second variation, summed by tetrahedra, without the spins' canting", "program": "dft", "known_error": "On 20 ferromagnetic metals in our tests, given their measured structures and orders, it had the measured easy direction for 16 and the anisotropy constant within a factor of two for 10, but another order can reverse its sign. r²SCAN has no unique form for spins that can tilt. On 60 random magnets with small cells, in the DFT code but with smearing, older PAW data and coarser k-meshes, the spin–orbit part in its multicollinear form, which we trust less, differed from the projected form's by a median of 21%, and had the other sign for 6."}, "notes": ["The anisotropy is for 0 K, and includes the dipolar energy. We haven't tested the orbital moments against measurements.", "The remaining notes are on the crystal's structure and ground state.", "Without a U, r²SCAN can turn an insulating sulfide or selenide with moments into a metal, as r²SCAN did GaV₄S₈ in our tests, though most such metals had no gap in HSE06 either.", "r²SCAN can give a metal moments that are too large, or that the real one lacks, and can choose the wrong order."], "caution": "The crystal's structure or ground state is in some doubt; see the notes after the results.", "structure": {"cell": {"a": 5.306}, "sites": [["Ni", "3c", 0, 0.5, 0.5], ["Ti", "1b", 0.5, 0.5, 0.5], ["S", "4e", 0.2537, 0.2537, 0.2537]], "relaxed_in": "r²SCAN", "starting_structure": "a calculated one from the Alexandria database"}, "values": {"anisotropy_constant_MJ_per_m3": 0.18, "anisotropy_energy_meV_per_magnetic_atom": 0.057, "easy_axis": "[1 −1 0]", "hard_axis": "[110]", "direction_is_clear_of_the_k_point_error": true, "orbital_moments_μB": {"spins along [1 −1 0]": {"Ni": 0.073, "Ti": -0.003}, "spins along c": {"Ni": 0.073, "Ti": -0.001}}}, "ground_state": {"method": "r²SCAN", "program": "dft", "energy_above_hull_meV_per_atom": 115, "magnetic_order": "antiferromagnetic", "kind_of_order_is_decided_in_this_method": false}, "notes_on_the_results": {"notes": ["In the calculated order, spins are opposed in 1/3 of the Ni–Ni pairs at 3.75 Å and in 1/3 at 5.31 Å. The real crystal's pattern can be another.", "Spin–orbit coupling is added to the collinear state by second variation. In r²SCAN the spin moments within atomic spheres are Ni ±0.91 and ±0.86; Ti ±0.04; S ±0.11 and ±0.05 μB.", "The easiest direction is [1 −1 0]. Spins along c cost 0.057 meV per magnetic atom more, and along [110], the hardest, 0.144. The barrier between the first two is K = 0.185 MJ/m³, to within about 0.041 from the k-points and how they are summed. The order has less symmetry than the crystal, and this is for the domain whose spins are reversed by the shortest step along c and kept by that along a.", "In meV per magnetic atom, the energy along c less that along [1 −1 0] is made of +0.077 from spin–orbit coupling in second variation with smearing, −0.026 from removing the smearing and +0.005 from the dipolar fields between the atoms (without a sample's shape). Half the change in each element's spin–orbit energy is Ni +0.071, Ti +0.002, S +0.003. That splits what two elements cause together equally between them, and would add up to the first part if second order were exact.", "Orbital moments are means over a site's atoms, projected on orthogonalised (Löwdin) atomic orbitals, in second variation, and positive where parallel to the atom's spin.", "The dipolar part is summed over the spin density of the run without spin–orbit coupling. It leaves out each atom's field on itself, taking an atom to be all the points that lie nearest to it.", "In its projected form, r²SCAN sees the spin density only along the direction that is being tested, so a tilt of the spins away from that direction has no exchange field. Symmetry lets the spins cant when they lie along some of these directions. The projected form leaves out the energy of that canting, which can exceed the whole anisotropy, and reverse its sign.", "The finest k-mesh has 1,024 points. The directions' energies are summed on it by tetrahedra, which have no smearing but converge more slowly with the k-mesh. The density, the spin and orbital moments and the elements' shares have a Gaussian smearing of 0.1 eV. The PAW data and the cutoff, of 528 eV, are the defaults of the DFT code.", "The remaining notes are on the crystal's structure and ground state.", "In its magnetic order, a distortion strains the crystal by up to 1.4% and shifts atoms by up to 0.02 Å, which is averaged out in the structure that is given."]}, "run_times": {"this_property": ["r²SCAN single point (16 atoms, 128 k-points, spin-polarised): 32 s on 8 vCPUs (Intel Xeon).", "NumPy and SciPy, dipolar sum over the spin density: 6 s on 8 vCPUs (Intel Xeon).", "r²SCAN single point with force-theorem magnetic anisotropy, continued from the converged state, 2 runs (16 atoms, 128 k-points, spin-polarised): 79 s and 5.5 min (1,024-point k-mesh for the non-self-consistent bands) on 8 vCPUs (Intel Xeon).", "Together these used 60 vCPU-minutes."]}}